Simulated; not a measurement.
{"formula": "Ce3FeInS7", "space_group": "P6_3", "property": "lattice thermal conductivity", "of": {"temperature_K": 300}, "method": {"name": "the phonons' Boltzmann equation with three-phonon, four-phonon and isotope scattering but none by spins, and wave-like tunnelling between branches, on forces from r²SCAN", "program": "The DFT code, phono3py 4.13 and FourPhonon 1.3, with our own scripts for the force constants", "known_error": "In our test of r²SCAN near 300 K on 7 crystals with such strongly damped phonons, it was typically a factor of 1.4 from the measured value, and mostly too low. None of those was a metal or a magnet, or held hydrogen."}, "notes": ["The conductivity is a mean over directions, for the perfect lattice as it is at 0 K, whether or not that survives to this temperature.", "The force constants were fitted to the forces in 58 randomly displaced supercells, with Born charges found by perturbation theory with PBEsol+U, on the crystal as relaxed in that, with a U of 4 eV on Ce and 3.5 eV on Fe.", "The strongest bonds set the cubic forces' share, which says little of a loosely held atom.", "The carriers' medians are weighted by the heat that each mode carries, and that of the free path needn't be the product of the other two. These medians follow whichever modes still carry the heat, so more scattering can raise them.", "Branches are counted from the lowest at each wavevector.", "The phonons' mesh has 225 wavevectors, and a listed mode's share of the heat is that of all its equivalent wavevectors together. The modes nearest Γ also stand for the longer waves that the mesh misses, so their shares, and those of the lowest frequencies, depend on the mesh.", "Tunnelling between branches is in the conductivity, and is left out of the shares of the heat and of the medians.", "An element's sites are numbered in the order in which the structure lists them.", "The heat capacity and the diffusivity too are the vibrations' alone.", "Wavevectors q are in the reciprocal axes of the conventional cell.", "The remaining notes are on the crystal's structure and ground state.", "r²SCAN leaves the 4f electron of trivalent Ce at the Fermi level, which can make an insulator a metal. A partly filled 4f shell has several states in r²SCAN, and a calculation can end in one that is up to 0.1 eV per atom above the lowest.", "Beside the open 4f shell of trivalent Ce, Eu or Yb, the gap in r²SCAN usually opens at the 4f levels, and was 4 to 8 times too narrow in our tests on five oxides.", "r²SCAN can choose the wrong magnetic order, or give one to a crystal that really has none."], "caution": "Some of these results are doubtful; see the notes after them.", "values": {"conductivity_W_per_m_K": 0.87, "conductivity_by_axis_W_per_m_K": {"a": 0.67, "b": 0.67, "c": 1.3}, "isotopically_pure_conductivity_W_per_m_K": 0.87, "conductivity_in_100_nm_grains_W_per_m_K": 0.74, "conductivity_by_axis_within_one_100_nm_grain_W_per_m_K": {"a": 0.6, "b": 0.6, "c": 1.0}, "frequency_below_which_heat_is_carried_in_100_nm_grains_cm-1": {"50%": 35, "90%": 106}, "percent_of_heat_by_the_lowest_three_branches_in_100_nm_grains": 67, "lattice_thermal_diffusivity_mm2_per_s": 0.52, "isochoric_heat_capacity_MJ_per_m3_K": 1.67, "heat_carriers": {"median_free_path_nm": 16, "median_speed_km_per_s": 2.0, "median_lifetime_ps": 7.0, "percent_of_heat_capacity_that_carries_half_the_heat": 0.44}, "frequency_below_which_heat_is_carried_cm-1": {"50%": 31, "90%": 83}, "percent_of_heat_by_frequency_cm-1": {"0 to 20": 23, "20 to 40": 44, "40 to 60": 14, "60 to 80": 8, "80 to 100": 2, "100 to 120": 2, "120 to 140": 2, "over 140": 5}, "percent_of_heat_by_branch": {"1": 19, "2": 26, "3": 28, "4": 3, "5": 1, "6": 2, "7 to 72": 20}, "modes_that_carry_the_most_heat": [{"branch": 3, "at": "q = (0, 0, 1/9)", "equivalent_wavevectors": 2, "frequency_cm-1": 24, "speed_km_per_s": 4.0, "lifetime_ps": 35, "percent_of_heat": 9.4}, {"branch": 3, "at": "q = (1/5, 0, 1/9)", "equivalent_wavevectors": 12, "frequency_cm-1": 38, "speed_km_per_s": 3.2, "lifetime_ps": 7.0, "percent_of_heat": 7.4}, {"branch": 3, "at": "q = (1/5, 0, 0)", "equivalent_wavevectors": 6, "frequency_cm-1": 29, "speed_km_per_s": 3.3, "lifetime_ps": 9.9, "percent_of_heat": 6.8}, {"branch": 2, "at": "q = (1/5, 0, 0)", "equivalent_wavevectors": 6, "frequency_cm-1": 18, "speed_km_per_s": 2.3, "lifetime_ps": 19, "percent_of_heat": 6.5}, {"branch": 2, "at": "q = (1/5, 0, 1/9)", "equivalent_wavevectors": 12, "frequency_cm-1": 19, "speed_km_per_s": 1.9, "lifetime_ps": 12, "percent_of_heat": 4.4}, {"branch": 1, "at": "q = (1/5, 0, 1/9)", "equivalent_wavevectors": 12, "frequency_cm-1": 18, "speed_km_per_s": 2.0, "lifetime_ps": 9.3, "percent_of_heat": 3.9}, {"branch": 2, "at": "q = (0, 0, 1/9)", "equivalent_wavevectors": 2, "frequency_cm-1": 18, "speed_km_per_s": 2.5, "lifetime_ps": 36, "percent_of_heat": 3.7}, {"branch": 1, "at": "q = (0, 0, 1/9)", "equivalent_wavevectors": 2, "frequency_cm-1": 12, "speed_km_per_s": 2.7, "lifetime_ps": 28, "percent_of_heat": 3.5}], "heat_capacity_weighted_anharmonic_linewidth_percent_of_frequency": 5.2, "cubic_forces_at_classical_thermal_displacements_percent_of_harmonic": 21, "four_phonon_percent_of_heat_carrying_phonons_scattering": 7, "tunnelling_percent_of_conductivity": 31}, "structure": {"cell": {"a": 10.053, "c": 6.337}, "sites": [["Ce", "6c", 0.1499, 0.3733, 0], ["Fe", "2a", 0, 0, 0.3177], ["In", "2b", "1/3", "2/3", 0.4296], ["S", "2b", "1/3", "2/3", 0.8092], ["S", "6c", 0.081, 0.5671, 0.2602], ["S", "6c", 0.0962, 0.2287, 0.5794]], "relaxed_in": "r²SCAN", "starting_structure": "a measured one from the Crystallography Open Database"}, "ground_state": {"method": "r²SCAN", "program": "dft", "energy_above_hull_meV_per_atom": 20, "magnetic_order": "ferrimagnetic", "kind_of_order_is_decided_in_this_method": false}, "notes_on_the_results": {"notes": ["The forces are those of the ferrimagnetic state that was calculated, at 0 K. Its spins then have less symmetry than the crystal, so the fit averages the force constants over their domains, and misses the harmonic forces by 2.4%. Heat that the spins carry is left out, and so is their scattering of phonons. That scattering would lower the lattice's part, above all where the spins are disordered. In our test at 300 K, MnF₂, MnO and MnTe, and NiO and Fe₂O₃ with a U, came out at 0.7 to 1.4 times their measured conductivities, but Cr₂O₃ at 3.4 times.", "The conductivity would be 6% higher without four-phonon scattering, and unchanged in the relaxation-time approximation.", "Our own correction for the longest sound waves, which phono3py's mesh samples poorly, gives 12% of the conductivity.", "The grains' walls are taken to scatter every phonon. The conductivity in grains includes 0.27 W/(m K) of tunnelling, which was calculated again with the walls' scattering added to the modes' widths. The values by axis within one grain include tunnelling.", "Tunnelling isn't calculated again for the mean values without four-phonon scattering and with one isotope of each element, but is held at 0.27 W/(m K).", "By the fitted force constants, the lowest optical mode at Γ is 46 cm⁻¹, moving the atoms mostly perpendicular to c, with 87% of its kinetic energy on Ce and 12% on S; and the lowest mode of the waves that double the cell, at M, is 23 cm⁻¹, moving the atoms mostly perpendicular to c, with 63% of its kinetic energy on Ce, 19% on S (11% on S2) and 17% on In. Under 40 cm⁻¹ the fit can be off by tens of cm⁻¹, and can hide a weak instability. A mode can be low because its atoms are heavy, so these shares needn't show which atom is held most loosely.", "At 300 K its phonons are strongly damped. Heat then also shifts their frequencies, which is left out, and can change the value by a third or more.", "The fitted force constants give no imaginary phonon.", "Its harmonic spectrum, by frozen waves, isn't settled, since with the k-points and the smearing of the runs for the forces, and no atom moved, a moment ended 2.0 μB from its value in the relaxed crystal. So its stability isn't known, and the same may have spoilt the numbers here.", "The remaining notes are on the crystal's structure and ground state.", "The magnetic order is undecided, since the runs disagree on how the lowest states rank.", "In its magnetic order, a distortion strains the crystal by up to 0.4% and shifts atoms by up to 0.04 Å, which is averaged out in the structure that is given."]}, "run_times": {"this_property": ["Drawing of randomly displaced supercells: 2 s on 4 vCPUs (AMD EPYC).", "r²SCAN single point, 60 runs (spin-polarised): from 5.2 min (72 atoms, 12 k-points) to 37 min (120 atoms, 12 k-points) on 16 vCPUs (AMD EPYC), summing to 18 h.", "r²SCAN single point, 2 runs (120 atoms, 24 k-points, spin-polarised): 31 min each on 32 vCPUs (AMD EPYC).", "PBEsol+U single point, 2 runs (24 atoms, 24 k-points, spin-polarised): 1.7 to 13 min each on 16 vCPUs (AMD EPYC).", "PBEsol+U single point (24 atoms, 80 k-points, spin-polarised): 6.3 min on 32 vCPUs (AMD EPYC).", "PBEsol+U single point, 2 runs (24 atoms, 12 k-points, spin-polarised, light settings): 83 s to 1.7 min each on 4 vCPUs (AMD EPYC).", "PBEsol+U search for the lowest filling of the orbitals, 2 runs (24 atoms, 8 k-points, spin-polarised, light settings): 3.0 to 12 min each on 4 vCPUs (AMD EPYC).", "PBEsol+U relaxation (24 atoms, 24 k-points, spin-polarised, 9 steps): 18 min on 16 vCPUs (AMD EPYC).", "PBEsol+U single point with band energies, 2 runs (24 atoms, 80 k-points, spin-polarised): 5.1 min (bands at 66 k-points) and 5.2 min (bands at 107 k-points) on 16 vCPUs (AMD EPYC).", "PBEsol+U DFPT permittivity and Born charges with their ground state (24 atoms, 36 k-points, 288-point k-mesh for the field's response in a reduced basis, spin-polarised): 20 min on 32 vCPUs (Intel Xeon).", "phono3py and FourPhonon, phonon Boltzmann transport with three-phonon scattering and randomly sampled four-phonon processes, after a fit of force constants to given forces (24 atoms, 225 three-phonon q-points): 3.1 min on 16 vCPUs (AMD EPYC).", "Together these used 350 vCPU-hours."]}}